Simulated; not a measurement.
{"fragment": "PO", "formula": "PO", "face": "Ru(10-15)", "about": "Part of a survey of atoms and small clusters of C, B, Si and P, some with N or O, which a precursor or co-reactant might leave in the thermal atomic layer deposition of Ru on itself. The slab was cut from the crystal at rev-vdW-DF2's lattice (a = 2.711, c = 4.276 Å), and is 7.2 Å thick, with its lowest 50% of atoms held. It has narrow (0001) terraces, between steps of both close-packed sorts. In rev-vdW-DF2's tests of this slab with Cl, CO and an adatom, a finer k-mesh than the energies' moved an energy of adsorption by up to 0.01 eV (0.6%), a wider cell (where the site was the same) by 0.01 eV (0.6%), and more held layers by 0.13 eV (7.0%), where the percentages are of those energies' mean size.", "method": "Plane-wave PAW DFT. rev-vdW-DF2 made the structures and vibrations, from starts that learned potentials proposed, and r²SCAN+rVV10, optB88-vdW and RPBE are single points on those structures. optB88-vdW is close kin to rev-vdW-DF2, so their agreement shows little, and RPBE has no dispersion, so it binds large fragments too weakly. A star marks what is adsorbed. Each fragment is alone in its cell on a clean face, where a film that grows is crowded and rough. Energies are electronic, with no zero-point energy unless they say so. The slab is Ru80, with its lowest 40 atoms held, in a cell of 1.35 nm² by 22.5 Å, with a dipole correction. Its k-mesh is 2×2 shifted for structures and 3×3 for energies, which are extrapolated from a Gaussian smearing of 0.2 eV. Each energy had a search for lower electronic states. rev-vdW-DF2's also tested for a magnet, and the other methods have spin only where it found one. Free molecules and solids were relaxed in rev-vdW-DF2 too, in cells and meshes of their own, and each method has one cutoff for them and the slab. Atoms count as bonded within 1.22 times the sum of their covalent radii plus 0.1 Å, and hollows of different stacking aren't told apart. Wavenumbers are with the slab held still, so by the reduced mass the stretch of a bond to one of its atoms is too low, by up to about half where that atom is much the lighter.", "search": "The learned potential PET-MAD relaxed 40 starts, which were made by docking it at random sites. It then tried 16 changes to the lowest. Another learned potential relaxed 48 more starts. DFT relaxed 2 of the proposed structures.", "known_errors": ["Against 9 binding energies of H, O and small molecules on Ru, Rh and Ir, derived from measurements, the mean absolute error was 0.33 eV (29% of the mean size) in rev-vdW-DF2, 0.49 (43%) in r²SCAN+rVV10, 0.33 (29%) in optB88-vdW and 0.29 (25%) in RPBE. In rev-vdW-DF2, all of them were too strong. RPBE's error is mostly that of NH₃ and two alkanes, which it binds too weakly or not at all. In rev-vdW-DF2, 7 differences between them of over 0.2 eV (0.61 on average) were 25% off, and 100% had the right sign. So rev-vdW-DF2 missed our pass mark (0.2 eV and 25%, with differences under 50% off and 85% right in sign). Trends between faces are barely tested. No measured case had a halogen, a precursor or a large ligand, or was on Mo or a compound.", "No measured case had B, Si, P, a bare cluster or a C–C scission, and the error in an energy of formation grows with each atom.", "A random 75 early fragments were searched again, about three times as hard and from another seed. In rev-vdW-DF2 that found a state over 0.1 eV lower (3% of a mean formation energy) in 6 of them, by at most 0.8 eV. The larger ones among them had had about 50 to 65 starts on PET-MAD, where later ones have 112."], "first_starts_that_became_something_else_on_PET-MAD": {"O* + P*": 1}, "formation_energy_eV": {"reaction": "H2O(g) + PH3(g) → PO* + 2.5 H2(g)", "rev-vdW-DF2": -2.79, "r²SCAN+rVV10": -3.02, "optB88-vdW": -2.72, "RPBE": -2.03, "range": "0.99 eV, 38% of their mean size (0.30 eV without RPBE)", "signs": "agree"}, "in_rev-vdW-DF2": {"bonded": "O to 1 Ru; P to 5 Ru", "bonds_to_the_slab_Å": {"O1–Ru(s)": [2.23], "P2–Ru(s)": [2.38, 2.38, 2.42, 2.42, 2.76]}, "own_bonds_Å": {"O1–P2": 1.57}, "bader_charge_e": -0.49, "bader_charges_e": {"O1": -1.28, "P2": 0.79}, "work_function_eV": {"clean": 4.87, "with_it": 5.07}, "d_band_centre_of_the_bonded_atoms_when_clean_eV": -1.45, "largest_move_of_a_slab_atom_Å": 0.09, "wavenumbers_cm-1": "161 207 242 252 281 896", "poses_and_their_eV_above_it_on_the_structures_mesh": [["O to 1 Ru; P to 5 Ru", 0.0], ["O to 2 Ru; P to 5 Ru", 0.03]], "structure_Å": "O1 0.00 0.00 1.20; P2 1.33 0.15 0.38; Ru(s) -1.21 -0.13 -0.67; Ru(s) 0.86 1.50 -1.53; Ru(s) 1.17 -1.28 -1.53; Ru(s) 3.11 1.71 -0.10; Ru(s) 3.41 -1.00 -0.10"}, "run_times": ["a search for a fragment's poses with the learned potential PET-MAD (82 atoms): 157 s on 16 vCPUs (AMD EPYC).", "relaxations with a learned potential, and not DFT (82 atoms): 6 s on one shared H100.", "rev-vdW-DF2 relaxation of a slab, 3 runs (80 to 82 atoms): 45 to 197 s each on 16 vCPUs (AMD EPYC, Intel Xeon).", "rev-vdW-DF2 single point on a slab, with a search for lower electronic states, 4 runs (80 to 82 atoms): 29 to 1,346 s each on 16 vCPUs (AMD EPYC, Intel Xeon).", "r²SCAN+rVV10 single point on a slab, with a search for lower electronic states, 2 runs (80 to 82 atoms): 156 to 244 s each on 16 vCPUs (AMD EPYC).", "optB88-vdW single point on a slab, with a search for lower electronic states, 2 runs (80 to 82 atoms): 54 to 120 s each on 16 vCPUs (AMD EPYC, Intel Xeon).", "RPBE single point on a slab, with a search for lower electronic states, 2 runs (80 to 82 atoms): 37 to 99 s each on 16 vCPUs (AMD EPYC, Intel Xeon).", "rev-vdW-DF2 force constants of an adsorbate by finite differences in the DFT code (82 atoms): 259 s on 16 vCPUs (AMD EPYC)."]}